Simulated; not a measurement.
{"step": "CHCCH* → CHC* + CH*", "face": "Mo(321)", "about": "Part of a network of reactions for the thermal atomic layer deposition of Mo on itself. The slab was cut from the crystal at rev-vdW-DF2's lattice (a = 3.149 Å), and is 8.2 Å thick, with its lowest 45% of atoms held. It has narrow (110) terraces, between close-packed steps. In rev-vdW-DF2's tests of this slab with Cl, CO and an adatom, a finer k-mesh than the energies' moved an energy of adsorption by up to 0.02 eV (0.9%), a wider cell (where the site was the same) by 0.010 eV (0.5%), and more held layers by 0.007 eV (0.4%), where the percentages are of those energies' mean size.", "method": "Plane-wave PAW DFT in our DFT code. rev-vdW-DF2 made the structures and vibrations, from starts that learned potentials proposed, and r²SCAN+rVV10, optB88-vdW and RPBE are single points on those structures. optB88-vdW is close kin to rev-vdW-DF2, so their agreement shows little, and RPBE has no dispersion, so it binds large fragments too weakly. A star marks what is adsorbed. Each fragment is alone in its cell on a clean face, where a film that grows is crowded and rough. Energies are electronic, with no zero-point energy unless they say so. The slab is Mo66, with its lowest 30 atoms held, in a cell of 1.11 nm² by 22.5 Å, with a dipole correction. Its k-mesh is 2×2 shifted for structures and 3×3 for energies, which are extrapolated from a Gaussian smearing of 0.2 eV. Each energy had a search for lower electronic states. rev-vdW-DF2's also tested for a magnet, and the other methods have spin only where it found one. Wavenumbers are with the slab held still, so by the reduced mass the stretch of a bond to one of its atoms is too low, by up to about half where that atom is much the lighter. Reactants and products are each at their lowest found, and apart, from runs that aren't among those timed here. Atoms count as bonded within 1.22 times the sum of their covalent radii plus 0.1 Å, and hollows of different stacking aren't told apart.", "search": "The learned potential PET-MAD began 18 scans and 40 guesses with the bonds half made, and refined the lowest, which it also tried at 24 other places. Another learned potential climbed from 32 copies of the lowest tops. DFT tried 3 of the lowest paths, and a lower one may exist. Moves between sites and conformers are taken to be faster than the step. One calculator jumped between all these structures, which is the likely cause of any warning on its trajectory's energy.", "known_errors": ["Against 15 barriers of small molecules on Ru, Rh, Ir and NiAl, derived from measurements (three are those of functionals that match molecular beams, one of them RPBE), the mean absolute error was 0.41 eV (46% of the mean size) in rev-vdW-DF2, 0.50 (55%) in r²SCAN+rVV10, 0.35 (39%) in optB88-vdW and 0.16 (18%) in RPBE. On average rev-vdW-DF2 put the 7 from the gas 0.56 eV (77%) too low, the 5 splittings on the surface 0.29 eV (31%) too low and the 3 recombinations 0.28 eV (22%) too high. In rev-vdW-DF2, 29 differences between them of over 0.2 eV (0.87 on average) were 58% off, and 86% had the right sign. So rev-vdW-DF2 missed our pass mark (0.2 eV and 25%, with differences under 50% off and 85% right in sign). RPBE met it. Trends between faces are barely tested. No measured case had a halogen, a precursor or a large ligand, or was on Mo or a silicide.", "A random 162 steps were searched again on PET-MAD alone, about three times as hard and from another seed. In rev-vdW-DF2 its top was over 0.1 eV lower (about 14% of a typical barrier) in 24, and that much higher in 11. Only 10 of the lower ones were converged saddles that lead to the products, and those were at most 0.5 eV lower.", "As a test of the program alone, VASP made r²SCAN+rVV10 single points on the same structures for 1099 steps of smaller fragments without spin. Its barriers differed from our DFT code's by a mean 0.004 eV (0.6% of their mean size), and by at most 0.03."], "outcome": "The top is a saddle that was converged on DFT's forces, with a negative curvature along its mode. DFT relaxations from its two sides gave the structures before and after it. Those could stop at 0.05 eV/Å, so either may be a shelf and no true minimum.", "top_above_the_reactants_eV": {"rev-vdW-DF2": 0.7, "r²SCAN+rVV10": 0.73, "optB88-vdW": 0.75, "RPBE": 0.81, "range": "0.11 eV, 15% of their mean size (0.05 eV without RPBE)"}, "reaction_energy_eV": {"rev-vdW-DF2": -0.5, "r²SCAN+rVV10": -0.55, "optB88-vdW": -0.45, "RPBE": -0.39, "range": "0.16 eV, 34% of their mean size (0.10 eV without RPBE)", "signs": "agree"}, "rates": {"about": "By transition-state theory, at kT/h over the highest in free energy of the top and the two sides, with no tunnelling, diffusion or count of equivalent paths. Where two fragments meet, a constant is per site, and is to be multiplied by both coverages. The adsorbate's atoms vibrate harmonically on a rigid slab, with imaginary modes and those under 50 cm⁻¹ raised to that, which understates the entropy of what is loosely bound.", "°C": [200, 300, 400], "forward": {"rev-vdW-DF2_zero_point_change_to_the_top_eV": -0.06, "rev-vdW-DF2_prefactor_over_the_top_at_300_°C_per_s": "1.5e+13", "log10_rate_constant_per_s": {"rev-vdW-DF2": [6.3, 7.6, 8.5], "r²SCAN+rVV10": [6.0, 7.4, 8.3], "optB88-vdW": [5.8, 7.1, 8.1], "RPBE": [5.2, 6.6, 7.7], "range": [1.1, 1.0, 0.8], "range_without_RPBE": [0.5, 0.5, 0.4]}}, "backward": {"rev-vdW-DF2_zero_point_change_to_the_top_eV": 0.0, "rev-vdW-DF2_prefactor_over_the_top_at_300_°C_per_s": "8.5e+12", "log10_rate_constant_per_s": {"rev-vdW-DF2": [0.1, 2.4, 3.9], "r²SCAN+rVV10": [-0.7, 1.7, 3.4], "optB88-vdW": [0.1, 2.3, 3.9], "RPBE": [0.1, 2.3, 3.9], "range": [0.8, 0.7, 0.5], "range_without_RPBE": [0.8, 0.7, 0.5]}}}, "in_rev-vdW-DF2": {"apart": {"CHCCH*": "C to 2 Mo; C to 3 Mo (×2); H to 1 Mo", "CH*": "C to 4 Mo", "CHC*": "C to 4 Mo; C to 3 Mo"}, "along_the_path": {"before": {"eV_against_the_top_on_the_structures_mesh": -0.67, "parting_C1–C3_Å": 1.45, "bonded": "C to 3 Mo (×2); C to 4 Mo"}, "top": {"eV_against_the_top_on_the_structures_mesh": 0.0, "parting_C1–C3_Å": 2.02, "bonded": "C to 3 Mo (×2); C to 4 Mo"}, "after": {"eV_against_the_top_on_the_structures_mesh": -1.05, "parting_C1–C3_Å": 3.06, "bonded": "C to 4 Mo (×2); C to 3 Mo"}}, "at_the_top": {"bonds_to_the_slab_Å": {"C1–Mo(s)": [2.09, 2.17, 2.27], "C3–Mo(s)": [2.08, 2.16, 2.29, 2.55], "C4–Mo(s)": [2.19, 2.33, 2.37]}, "own_bonds_Å": {"C1–H2": 1.1, "C3–C4": 1.43, "C4–H5": 1.1}, "bader_charge_e": -1.98, "bader_charges_e": {"C1": -0.77, "H2": 0.06, "C3": -0.71, "C4": -0.61, "H5": 0.05}, "work_function_eV": {"clean": 4.45, "with_it": 4.35}, "d_band_centre_of_the_bonded_atoms_when_clean_eV": -0.2, "largest_move_of_a_slab_atom_Å": 0.14, "wavenumbers_cm-1": "322i 182 265 293 375 450 469 535 671 700 844 969 1115 2929 3002", "structure_Å": "C1 0.00 0.00 0.36; H2 -0.16 -0.32 1.40; C3 -1.77 0.95 0.20; C4 -3.03 0.81 0.85; H5 -3.23 1.42 1.75; Mo(s) -1.09 -0.48 -1.46; Mo(s) -0.20 2.05 -0.60; Mo(s) 1.82 0.16 -0.66; Mo(s) -3.10 1.50 -1.42; Mo(s) -3.11 -1.21 0.02; Mo(s) -5.20 0.69 0.02"}}, "run_times": ["a search for a fragment's poses with the learned potential PET-MAD (71 atoms): 284 s on 16 vCPUs (AMD EPYC).", "a search for a step's saddles with the learned potential PET-MAD (71 atoms): 613 s on 16 vCPUs (Intel Xeon).", "rev-vdW-DF2 search for a saddle and its ends in our DFT code, with the learned potential PET-MAD choosing the steps (71 atoms): 1,318 s on 16 vCPUs (Intel Xeon).", "rev-vdW-DF2 relaxation of a slab in our DFT code (66 atoms): 29 s on 16 vCPUs (AMD EPYC).", "rev-vdW-DF2 single point on a slab in our DFT code, with a search for lower electronic states, 3 runs (66 to 71 atoms): 15 to 263 s each on 16 vCPUs (AMD EPYC).", "r²SCAN+rVV10 single point on a slab in our DFT code, with a search for lower electronic states, 2 runs (66 to 71 atoms): 109 to 136 s each on 16 vCPUs (AMD EPYC).", "optB88-vdW single point on a slab in our DFT code, with a search for lower electronic states, 2 runs (66 to 71 atoms): 31 to 87 s each on 16 vCPUs (AMD EPYC, Intel Xeon).", "RPBE single point on a slab in our DFT code, with a search for lower electronic states, 2 runs (66 to 71 atoms): 29 to 75 s each on 16 vCPUs (AMD EPYC, Intel Xeon).", "searches for saddles and their ends with a learned potential, and not DFT (71 atoms): 16 s on one shared H100.", "rev-vdW-DF2 force constants of an adsorbate by finite differences in our DFT code (71 atoms): 996 s on 16 vCPUs (Intel Xeon)."]}